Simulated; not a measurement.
{"formula": "Fe5Si", "space_group": "P-3m1", "property": "vacancy", "of": {"defect": "Fe vacancy", "site": ["Fe", "2d", "1/3", "2/3", 0.6751], "charge": 0}, "method": {"name": "r²SCAN supercell, relaxed in a fixed cell", "program": "dft", "known_error": "In 25 pure metals the vacancy's energy was 0.3 eV from the measured one on average and up to 1.1 eV off; no alloy or metallic compound was checked, and of magnetic compounds only two oxides, whose O vacancies were 0.3 and 0.9 eV too high."}, "notes": ["It is in a ferromagnetic supercell of 72 atoms that repeats every 9.4 Å.", "In the compound the chemical potential of Fe is at most its element's, and wherever it is lower, the vacancy costs less by as much.", "An element's sites are numbered in the order in which the structure lists them.", "The remaining notes are on the crystal's structure and ground state.", "r²SCAN puts the magnetic metals Cr, Fe and Co too low in energy beside many of their compounds, so one that has been made can seem unstable, most of all where that element is among its competing phases.", "r²SCAN can give a metal moments that are too large, or that the real one lacks, and can choose the wrong order."], "values": {"formation_energy_with_its_atom_put_in_its_element_eV": 1.34, "the_same_with_no_atom_moved_eV": 1.57, "element_as": "ferromagnetic bcc Fe (space group Im-3m)", "change_of_net_moment_muB": -1.9}, "structure": {"cell": {"a": 4.006, "c": 4.949}, "sites": [["Fe", "1a", 0, 0, 0], ["Fe", "2d", "1/3", "2/3", 0.1762], ["Fe", "2d", "1/3", "2/3", 0.6751], ["Si", "1b", 0, 0, 0.5]], "relaxed_in": "r²SCAN", "starting_structure": "a calculated one from the Alexandria database"}, "ground_state": {"method": "r²SCAN", "program": "dft", "energy_above_hull_meV_per_atom": 1, "magnetic_order": "ferromagnetic"}, "notes_on_the_results": {"notes": ["Of the sites that DFT relaxed, the cheapest is Fe3.", "Relaxing moves the nearest atoms: 11 Fe by between 0.13 Å inwards and 0.04 Å outwards; 3 Si by 0.10 Å inwards.", "A learned potential (PET-OMat) gave DFT its first guesses. It also pushed the atoms around this vacancy to look for other minima, and the lowest that it reached in that way led DFT to the same energy as another starting structure. Also relaxed: Fe2, 0.18 eV higher (its largest move is Fe's 0.15 Å); Fe1, 0.35 eV higher (its largest move is Si's 0.26 Å). That comparison is only on the relaxation's coarser k-points."]}, "run_times": {"this_property": ["The learned potential PET-OMat, relaxations of a supercell with a vacancy (71 atoms, 3 defect positions): 35 s on 16 vCPUs (AMD EPYC).", "r²SCAN relaxation in a fixed cell, 5 runs (71 atoms, 3×3×3 k-mesh, spin-polarised): from 62 s (4 steps) to 11 min (9 steps) on 16 vCPUs, summing to 27 min.", "r²SCAN relaxation in a fixed cell (72 atoms, 3×3×3 k-mesh, spin-polarised, 4 steps): 6 s on one H100 GPU.", "r²SCAN single point, 4 runs (spin-polarised): from 16 s (6 atoms, 324 k-points) to 5.6 min (71 atoms, 3×3×3 k-mesh) on 4 vCPUs, summing to 9.7 min.", "r²SCAN single point (71 atoms, 3×3×3 k-mesh, spin-polarised): 1.8 min on 16 vCPUs (Intel Xeon).", "r²SCAN single point (71 atoms, 196 k-points, spin-polarised): 12 s on one H100 GPU.", "Together these used 8.4 vCPU-hours and 19 s of an H100.", "Its runs, timed or not, include those on the perfect crystal, but not any shared ones behind its element's energy."]}}